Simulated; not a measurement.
{"subject": "Diffusion of Sn in place of Si, with one Si vacancy, along the coincidence interface of tetragonal MoSi2(110) with Ti-terminated TiN(111)", "series": ["Vacancies, alone or with a guest, diffusing along the coincidence interface of tetragonal MoSi2(110) with Ti-terminated TiN(111), in which the moving element changes", "Diffusion of Sn in place of Si, with one Si vacancy, along interfaces of MoSi2 (C11b), in which the liner or cap changes"], "method": "Plane-wave PAW r²SCAN, at a cutoff of 510 eV, with no spin–orbit coupling, zero-point energy, tunnelling or entropy. The periodic cell has 135 sites and one defect, 9.0 Å from its images. Its size is fixed, as are the atoms at its second interface, 13.6 Å away through the MoSi2 and 9.6 Å on the other side. The perfect crystal's cell has 81 sites, and meshes that are about as dense. The perfect crystal's lowest form was also relaxed in r²SCAN in a cell of 432 sites. That changes its lowest energy by -0.55 eV in r²SCAN, -0.45 eV in PBEsol and -0.45 eV in RPBE, and the segregation energies count from there. The perfect crystal's barriers are still the smaller cell's. A learned potential proposed the defect's forms and the hops between them, some of several atoms at once, from 4.5 Å into the MoSi2, where heights are negative, to 1.0 Å beyond the interface. The guest wasn't tried on the sites of the TiN or inside that, where it may lie lower. An optimiser of ours then relaxed on r²SCAN's forces the forms that might be lowest, and the forms and saddles of the lowest routes, aiming at 0.03 eV/Å, on 6 k-points and with a Gaussian smearing of 0.25 eV. Those runs had no spin. It passed by those of the host's hops that the potential, corrected by the case's DFT results, put about 0.3 eV or more under their route's top. Hops in which atoms pass from site to site in a ring round the cell, or that take an antisite about half its width from the rest of the defect, were left out. Each relaxed hop was traced from end to end, in steps that move no atom by more than about 1 Å, so a short one may have no points but its ends and its top. No frequencies were calculated. Each energy is a single point on 35 k-points, with a search for lower electronic states, extrapolated from a smearing of 0.15 eV. There the program solves a few k-points and interpolates to the rest, and the search's trials take a coarser mesh. The other methods are such single points on r²SCAN's deciding structures, on 35 k-points, scaled to their own volume of MoSi2: PBEsol (480 eV, lengths × 0.9978) and RPBE (480 eV, lengths × 1.0101). Lengths, charges and moments are r²SCAN's. A route is a chain of hops that carries Sn on without end, at least partly along the named direction, and its migration barrier is its highest point over that defect's lowest form. A guest and its vacancy or extra atom travel together, within about half the cell's width, so routes on which they part are left out. Of the host's atoms only Si was sent from site to site, so forms and routes with antisites weren't sought, though any that turned up count. They could raise or lower the barrier. Each migration barrier counts from the lowest state in its own cell, so where the interface binds the mover it can have a higher one than the crystal and still carry more.", "known_errors": "In random cases without a gap, a second search, twice as hard and on another potential, changed the easiest direction's value by 0.03 eV on average (2% of the mean value), and by over 0.1 eV in 4 of 32, and the other direction's by 0.02 eV on average (1% of the mean value), and by over 0.1 eV in 3 of 32. In tests, mostly of metals' grain boundaries, a new search in a cell of about twice the area changed the easiest direction's value by 0.15 eV on average (8% of the mean value), and by over 0.1 eV in 7 of 12, and the other direction's by 0.13 eV on average (6% of the mean value), and by over 0.1 eV in 3 of 11. One ordered boundary or interface at 0 K isn't a real one, which is more disordered and has many routes. In MoSi2 and WSi2 a defect's energy can converge slowly with the cell's size. So a weak binding's sign may differ at a lower coverage. ", "lab_check": "This sort missed its lab check, of activation energies along wires' interfaces. Differences between liners or caps were off by 0.39 eV, or 128% of their measured size. Real liners and caps are often amorphous, and ours are crystals.", "clean_interface": {"method": "r²SCAN", "surface_cells_of_wire_and_partner": [4, 9], "angle_between_their_shortest_lattice_vectors_deg": 0.1, "wire_strain_percent": 0, "partner_principal_strains_percent": [0.9, 0.6], "wire_thickness_A": 13.6, "partner_thickness_A": 9.6, "wire_atoms_in_a_full_layer": 12, "wire_atoms_added_at_the_interface": 0, "wires_outer_layers": [{"atoms": 12, "spacing_from_the_partners_first_layer_A": 2.34}], "pairs_across_the_interface": {"Mo-N": {"shortest_A": 3.6}, "Mo-Ti": {"shortest_A": 2.52, "within_3.77_A": {"pairs_per_nm2": 24.0, "mean_A": 3.26}}, "Si-N": {"shortest_A": 3.49}, "Si-Ti": {"shortest_A": 2.47, "within_3.25_A": {"pairs_per_nm2": 19.8, "mean_A": 2.66}}}, "work_of_separation_J_m2": 4.33, "work_of_parting_one_layer_within_the_wire_J_m2": 3.93, "found_by": "learned potentials' searches over translations and the number of the wire's formula units, with the lowest forms relaxed in r²SCAN. The orientation and termination were chosen, and the interface was kept sharp."}, "in_the_perfect_crystal": [{"defect": "Sn in place of Si, with one Si vacancy", "searched": {"PET-MAD": {"starts": 42, "forms": 11, "paths": 16}, "r²SCAN": {"forms": 3, "paths": 2}}, "forms": [{"form": "A", "Sn": {"neighbours_A": {"Mo": [2.63, 2.63, 2.75, 2.75, 2.9], "Si": [2.65, 2.65, 2.75, 2.81, 2.99, 2.99, 3.35, 3.35]}, "next_atom_beyond_those_A": 3.98, "Voronoi_volume_A3": 16.2, "from_the_nearest_Si_site_A": 0.27, "Bader_charge_e": 0.28}, "emptiest_Si_site_before_it_was_emptied": {"neighbours_A": {"Si": [2.58, 2.63, 2.63, 2.63, 2.63, 3.2, 3.2, 3.2, 3.2], "Mo": [2.6, 2.6, 2.6, 2.6, 2.62]}, "next_atom_beyond_those_A": 4.11, "Voronoi_volume_A3": 13.4}, "nearest_atom_to_that_site_now_A": 2.36, "Sn_to_that_A": 2.36, "over_the_lowest_form_eV": {"r²SCAN": 0.0}}, {"form": "B", "Sn": {"neighbours_A": {"Si": [2.66, 2.66, 2.67, 2.72, 2.72, 3.2, 3.2, 3.32], "Mo": [2.67, 2.68, 2.68, 2.73, 2.73]}, "next_atom_beyond_those_A": 4.02, "Voronoi_volume_A3": 14.7, "from_the_nearest_Si_site_A": 0.08, "Bader_charge_e": 0.17}, "emptiest_Si_site_before_it_was_emptied": {"neighbours_A": {"Si": [2.58, 2.63, 2.63, 2.63, 2.63, 3.2, 3.2, 3.2, 3.2], "Mo": [2.6, 2.6, 2.6, 2.6, 2.62]}, "next_atom_beyond_those_A": 4.11, "Voronoi_volume_A3": 13.4}, "nearest_atom_to_that_site_now_A": 2.47, "Sn_to_that_A": 3.14, "over_the_lowest_form_eV": {"r²SCAN": 0.52}}], "main_hops": [{"hop": 1, "between_forms": ["A", "A"], "atoms_that_move_A": [["Sn", 2.1]], "Sn_at_the_top": {"neighbours_A": {"Mo": [2.49, 2.49], "Si": [2.69, 2.69, 2.7, 2.7]}, "next_atom_beyond_those_A": 3.23, "Voronoi_volume_A3": 17.7, "Bader_charge_e": 0.3}, "top_over_its_two_ends_eV": {"r²SCAN": [0.55, 0.55]}, "top_over_the_lowest_form_eV": {"r²SCAN": 0.55}}, {"hop": 2, "between_forms": ["A", "B"], "atoms_that_move_A": [["Si", 2.44]], "Si_at_the_top": {"neighbours_A": {"Si": [2.37, 2.48], "Mo": [2.38, 2.46, 2.69], "Sn": [2.76]}, "next_atom_beyond_those_A": 2.99, "Voronoi_volume_A3": 16.4, "Bader_charge_e": -0.02}, "top_over_its_two_ends_eV": {"r²SCAN": [0.85, 0.33]}, "top_over_the_lowest_form_eV": {"r²SCAN": 0.85}}], "lowest_route_in_any_direction": {"hops_in_a_repeat": 10, "repeat_A": 4.53, "highest_hop": 2, "migration_barrier_eV": {"r²SCAN": 0.85, "PBEsol": 0.86, "RPBE": 0.8}}}], "at_the_interface": [{"defect": "Sn in place of Si, with one Si vacancy", "searched": {"PET-MAD": {"starts": 178, "forms": 134, "paths": 246}, "r²SCAN": {"forms": 31, "paths": 19, "further_tops_looked_at": 11}}, "forms": [{"form": "A", "Sn": {"height_A": -1.05, "neighbours_A": {"Mo": [2.6, 2.62, 2.82, 2.99], "Si": [2.69, 2.79, 2.86, 3.03], "Ti": [2.75, 2.76, 3.08]}, "next_atom_beyond_those_A": 3.45, "Voronoi_volume_A3": 16.8, "from_the_nearest_Si_site_A": 0.27, "Bader_charge_e": -0.3}, "emptiest_Si_site_before_it_was_emptied": {"height_A": -1.41, "neighbours_A": {"Mo": [2.44, 2.6, 2.64, 2.64], "Si": [2.45, 2.56, 2.56, 2.57, 3.03, 3.03], "Ti": [2.47]}, "next_atom_beyond_those_A": 3.97, "Voronoi_volume_A3": 12.9}, "nearest_atom_to_that_site_now_A": 2.29, "Sn_to_that_A": 2.29, "over_the_lowest_form_eV": {"r²SCAN": 0.0}}, {"form": "B", "Sn": {"height_A": -1.03, "neighbours_A": {"Mo": [2.62, 2.62, 2.69, 2.96], "Ti": [2.73, 2.73, 3.08], "Si": [2.83, 2.84, 2.87]}, "next_atom_beyond_those_A": 3.3, "Voronoi_volume_A3": 16.9, "from_the_nearest_Si_site_A": 0.23, "Bader_charge_e": -0.41}, "emptiest_Si_site_before_it_was_emptied": {"height_A": -1.41, "neighbours_A": {"Mo": [2.44, 2.6, 2.64, 2.64], "Si": [2.45, 2.56, 2.56, 2.57, 3.03, 3.03], "Ti": [2.47]}, "next_atom_beyond_those_A": 3.97, "Voronoi_volume_A3": 12.9}, "nearest_atom_to_that_site_now_A": 2.29, "Sn_to_that_A": 2.35, "over_the_lowest_form_eV": {"r²SCAN": 0.02}}, {"form": "C", "Sn": {"height_A": -1.06, "neighbours_A": {"Mo": [2.62, 2.63, 2.79, 2.93], "Si": [2.7, 2.77, 2.84, 3.06, 3.39], "Ti": [2.76, 2.77, 3.14], "N": [3.39]}, "next_atom_beyond_those_A": 3.77, "Voronoi_volume_A3": 16.7, "from_the_nearest_Si_site_A": 0.23, "Bader_charge_e": -0.26}, "emptiest_Si_site_before_it_was_emptied": {"height_A": -1.39, "neighbours_A": {"Mo": [2.46, 2.58, 2.62, 2.62], "Si": [2.46, 2.59, 2.59, 2.6, 3.04, 3.04], "Ti": [2.47]}, "next_atom_beyond_those_A": 3.96, "Voronoi_volume_A3": 13.1}, "nearest_atom_to_that_site_now_A": 2.33, "Sn_to_that_A": 2.36, "over_the_lowest_form_eV": {"r²SCAN": 0.08}}, {"form": "D", "Sn": {"height_A": -1.26, "neighbours_A": {"Ti": [2.56], "Mo": [2.58, 2.62, 2.62, 2.63], "Si": [2.63, 2.7, 2.73, 2.73, 3.12, 3.12]}, "next_atom_beyond_those_A": 3.86, "Voronoi_volume_A3": 14.6, "from_the_nearest_Si_site_A": 0.12, "Bader_charge_e": -0.03}, "emptiest_Si_site_before_it_was_emptied": {"height_A": -1.41, "neighbours_A": {"Mo": [2.44, 2.6, 2.64, 2.64], "Si": [2.45, 2.56, 2.56, 2.57, 3.03, 3.03], "Ti": [2.47]}, "next_atom_beyond_those_A": 3.97, "Voronoi_volume_A3": 12.9}, "nearest_atom_to_that_site_now_A": 2.28, "Sn_to_that_A": 5.18, "over_the_lowest_form_eV": {"r²SCAN": 1.46}}, {"form": "E", "Sn": {"height_A": -1.3, "neighbours_A": {"Si": [2.65, 2.65, 2.77, 3.06, 3.06], "Mo": [2.66, 2.69, 2.73, 2.73], "Ti": [2.9, 2.9]}, "next_atom_beyond_those_A": 3.62, "Voronoi_volume_A3": 16.9, "from_the_nearest_Si_site_A": 0.32, "Bader_charge_e": -0.07}, "emptiest_Si_site_before_it_was_emptied": {"height_A": -3.36, "neighbours_A": {"Mo": [2.57, 2.6, 2.6, 2.6, 2.66], "Si": [2.58, 2.62, 2.62, 2.68, 2.68, 3.24, 3.24, 3.24, 3.24]}, "next_atom_beyond_those_A": 4.08, "Voronoi_volume_A3": 13.6}, "nearest_atom_to_that_site_now_A": 2.37, "Sn_to_that_A": 2.37, "over_the_lowest_form_eV": {"r²SCAN": 1.58}}, {"form": "F", "Sn": {"height_A": -1.08, "neighbours_A": {"Mo": [2.66, 2.69, 2.75, 2.75], "Si": [2.67, 2.71, 2.73, 2.75], "Ti": [2.75, 2.77]}, "next_atom_beyond_those_A": 3.28, "Voronoi_volume_A3": 15.5, "from_the_nearest_Si_site_A": 0.07, "Bader_charge_e": -0.23}, "emptiest_Si_site_before_it_was_emptied": {"height_A": -3.41, "neighbours_A": {"Mo": [2.56, 2.6, 2.61, 2.62, 2.62], "Si": [2.6, 2.62, 2.62, 2.63, 2.68, 3.04, 3.21, 3.22, 3.26]}, "next_atom_beyond_those_A": 4.0, "Voronoi_volume_A3": 13.4}, "nearest_atom_to_that_site_now_A": 2.48, "Sn_to_that_A": 3.23, "over_the_lowest_form_eV": {"r²SCAN": 1.91}}], "main_hops": [{"hop": 1, "between_forms": ["D", "C"], "atoms_that_move_A": [["Si", 2.58], ["Sn", 2.35], ["Si", 2.33]], "Sn_at_the_top": {"height_A": -1.26, "neighbours_A": {"Ti": [2.56], "Mo": [2.57, 2.61, 2.63, 2.66], "Si": [2.63, 2.74, 2.75, 2.76, 3.06, 3.2]}, "next_atom_beyond_those_A": 3.71, "Voronoi_volume_A3": 14.7, "Bader_charge_e": -0.05}, "top_over_its_two_ends_eV": {"r²SCAN": [0.69, 2.07]}, "top_over_the_lowest_form_eV": {"r²SCAN": 2.15}}, {"hop": 2, "between_forms": ["one that isn't listed", "one that isn't listed"], "atoms_that_move_A": [["Si", 2.55]], "Si_at_the_top": {"height_A": -3.7, "neighbours_A": {"Mo": [2.36, 2.41], "Si": [2.42, 2.46, 2.48]}, "next_atom_beyond_those_A": 2.84, "Voronoi_volume_A3": 15.9, "Bader_charge_e": 0.06}, "top_over_the_lowest_form_eV": {"r²SCAN": 2.41}}, {"hop": 3, "between_forms": ["E", "F"], "atoms_that_move_A": [["Si", 2.48]], "Si_at_the_top": {"height_A": -3.73, "neighbours_A": {"Mo": [2.36, 2.41], "Si": [2.4, 2.46]}, "next_atom_beyond_those_A": 2.81, "Voronoi_volume_A3": 16.7, "Bader_charge_e": 0.01}, "top_over_its_two_ends_eV": {"r²SCAN": [0.83, 0.5]}, "top_over_the_lowest_form_eV": {"r²SCAN": 2.41}}, {"hop": 4, "between_forms": ["C", "one that isn't listed"], "atoms_that_move_A": [["Si", 2.43], ["Si", 2.41]], "Si_at_the_top": {"height_A": -2.14, "neighbours_A": {"Mo": [2.37, 2.38], "Si": [2.47, 2.47]}, "next_atom_beyond_those_A": 2.8, "Voronoi_volume_A3": 16.6, "Bader_charge_e": 0.06}, "top_over_the_lowest_form_eV": {"r²SCAN": 2.42}}, {"hop": 5, "between_forms": ["one that isn't listed", "one that isn't listed"], "atoms_that_move_A": [["Si", 2.43]], "Si_at_the_top": {"height_A": -3.11, "neighbours_A": {"Mo": [2.38, 2.38], "Si": [2.46, 2.49]}, "next_atom_beyond_those_A": 2.76, "Voronoi_volume_A3": 16.3, "Bader_charge_e": 0.05}, "top_over_the_lowest_form_eV": {"r²SCAN": 2.43}}], "lowest_route_along_[-111]": {"hops_in_a_repeat": 18, "repeat_A": {"[-111]": 4.54, "the normal to [-111]": 7.84}, "highest_hop": 5, "migration_barrier_eV": {"r²SCAN": 2.43, "PBEsol": 2.41, "RPBE": 2.26}}, "lowest_route_along_the_normal_to_[-111]": {"hops_in_a_repeat": 18, "repeat_A": {"[-111]": 4.54, "the normal to [-111]": 7.84}, "highest_hop": 5, "migration_barrier_eV": {"r²SCAN": 2.43, "PBEsol": 2.41, "RPBE": 2.26}}}], "result": {"in the perfect crystal": {"migration_barrier_eV": {"r²SCAN": 0.85, "PBEsol": 0.86, "RPBE": 0.8}}, "along [-111]": {"migration_barrier_eV": {"r²SCAN": 2.43, "PBEsol": 2.41, "RPBE": 2.26}}, "along the normal to [-111]": {"migration_barrier_eV": {"r²SCAN": 2.43, "PBEsol": 2.41, "RPBE": 2.26}}, "segregation_energy_eV_negative_if_bound": {"r²SCAN": -1.27, "PBEsol": -1.26, "RPBE": -1.15}, "easiest_top_over_the_lowest_state_in_the_perfect_crystal_eV": {"r²SCAN": 1.16, "PBEsol": 1.16, "RPBE": 1.1}, "easiest_direction_less_the_perfect_crystal_eV": {"r²SCAN": 1.57, "PBEsol": 1.55, "RPBE": 1.45}, "agreement": "The methods agree on the sign. In r²SCAN, PBEsol and RPBE the migration barrier is higher along the interface. They span 0.12 eV, or 8% of the largest.", "with_the_segregation_energy_counted": {"about": "That difference plus the segregation energy is the change in the activation energy of the flux that this defect carries, while it's dilute and in equilibrium with the perfect crystal. A strongly bound one soon fills its sites, and then gains less. Another defect may carry more.", "easiest_direction_less_the_perfect_crystal_eV": {"r²SCAN": 0.31, "PBEsol": 0.29, "RPBE": 0.3}, "agreement": "The methods agree on the sign. In r²SCAN, PBEsol and RPBE that flux has a higher activation energy along the interface. They span 0.02 eV, or 6% of the largest."}, "log10_rates": {"about": "The common logarithm of (kT/h) exp(−E/kT), per second, with that migration barrier as E. The prefactor is assumed, and entropies and correlation are left out, so it may be off by a few powers of ten. It's for a defect that is already there.", "at_100_C": {"easiest direction": {"r²SCAN": -19.9, "PBEsol": -19.7, "RPBE": -17.6, "spread": 2.3}, "perfect crystal": {"r²SCAN": 1.4, "PBEsol": 1.3, "RPBE": 2.1, "spread": 0.8}}, "at_400_C": {"easiest direction": {"r²SCAN": -5.0, "PBEsol": -4.9, "RPBE": -3.8, "spread": 1.2}, "perfect crystal": {"r²SCAN": 6.8, "PBEsol": 6.7, "RPBE": 7.2, "spread": 0.5}}}}, "structures": {"of": "Sn in place of Si, with one Si vacancy, at the interface, relaxed in r²SCAN", "cell_A": [[9.0347, 0.0, 0.0], [4.4959, 7.8367, 0.0], [1.122, 0.6498, 23.1592]], "interface_at_z_A": 11.58, "symbols": "Mo Mo Mo Mo N N N N N N N N N Ti Ti Ti Ti Ti Ti Ti Ti Ti Si Si Si Si Si Si Si Si Mo Mo Mo Mo Mo Mo Mo Mo Mo Mo Mo Mo Mo Mo Mo Mo Mo Mo Mo Mo Ti Ti Ti Ti Ti Ti Ti Ti Ti N N N N N N N N N Ti Ti Ti Ti Ti Ti Ti Ti Ti N N N N N N N N N Ti Ti Ti Ti Ti Ti Ti Ti Ti Si Si Si Si Si Si Si Si Si Si Si Si Si Si Si Si Si Si Si Si Si Si Si Si Si Si Si Si Si Si Si Si Si Si Si Si Si Si Sn", "lowest_form_A": [[6.08, 7.78, 22.3], [10.6, 7.78, 22.23], [3.84, 3.87, 22.32], [8.34, 3.87, 22.3], [10.6, 6.02, 18.74], [7.62, 0.83, 18.73], [9.1, 3.43, 18.81], [4.58, 6.04, 18.8], [1.58, 0.82, 18.81], [3.08, 3.43, 18.8], [7.6, 6.05, 18.8], [4.58, 0.82, 18.74], [6.09, 3.43, 18.8], [9.11, 5.2, 19.95], [10.59, 7.78, 19.71], [7.58, 2.53, 19.94], [12.1, 5.19, 19.9], [13.57, 7.78, 19.94], [10.6, 2.55, 20.03], [6.1, 5.18, 20.01], [7.62, 7.78, 19.95], [4.6, 2.54, 19.9], [3.79, 1.31, 22.15], [10.63, 2.57, 22.5], [8.43, 1.29, 22.16], [6.06, 2.59, 22.18], [6.07, 5.16, 22.48], [12.87, 6.44, 22.18], [10.64, 5.1, 22.15], [8.3, 6.46, 22.19], [6.11, 5.18, 1.38], [10.6, 5.18, 1.34], [3.84, 1.25, 1.34], [8.35, 1.25, 1.38], [7.23, 3.21, 3.62], [2.71, 3.21, 3.63], [9.47, 7.13, 3.61], [4.96, 7.13, 3.62], [8.36, 1.26, 5.88], [3.85, 1.25, 5.87], [10.6, 5.17, 5.87], [6.09, 5.17, 5.89], [4.94, 7.12, 8.14], [9.45, 7.11, 8.1], [2.74, 3.22, 8.1], [7.23, 3.22, 8.16], [6.09, 5.14, 10.45], [10.6, 5.24, 10.38], [4.0, 1.21, 10.38], [8.17, 1.22, 10.39], [4.6, 2.59, 12.71], [6.09, 5.19, 12.96], [7.61, 7.76, 12.76], [7.59, 2.58, 12.74], [9.07, 5.16, 12.7], [10.59, 7.77, 12.68], [10.62, 2.58, 12.58], [12.14, 5.16, 12.71], [13.58, 7.77, 12.81], [6.1, 1.69, 13.86], [7.6, 4.3, 13.94], [9.1, 6.9, 13.87], [9.12, 1.7, 13.86], [10.6, 4.29, 13.85], [12.09, 6.9, 13.88], [3.08, 1.7, 13.85], [4.58, 4.3, 13.94], [6.09, 6.93, 13.95], [4.6, 0.82, 15.04], [6.09, 3.4, 15.13], [7.62, 6.06, 15.14], [7.59, 0.82, 15.06], [9.11, 3.42, 15.08], [10.6, 6.04, 15.04], [1.58, 0.83, 15.08], [3.08, 3.42, 15.07], [4.55, 6.05, 15.14], [10.59, 7.78, 16.3], [7.62, 2.56, 16.34], [9.11, 5.15, 16.33], [13.62, 7.8, 16.34], [10.61, 2.56, 16.33], [12.1, 5.15, 16.33], [7.58, 7.8, 16.34], [4.57, 2.56, 16.33], [6.09, 5.17, 16.37], [9.07, 6.9, 17.54], [6.1, 1.7, 17.54], [7.59, 4.3, 17.63], [12.12, 6.91, 17.54], [9.1, 1.68, 17.58], [10.61, 4.3, 17.57], [6.08, 6.91, 17.63], [3.09, 1.69, 17.57], [4.59, 4.3, 17.62], [8.36, 6.48, 1.31], [6.08, 7.78, 1.35], [3.83, 6.48, 1.36], [10.59, 7.78, 1.3], [6.1, 2.56, 1.36], [3.82, 3.86, 1.42], [1.6, 2.58, 1.42], [8.35, 3.87, 1.35], [9.49, 4.53, 3.63], [7.21, 5.82, 3.64], [4.98, 4.53, 3.66], [11.72, 5.82, 3.62], [7.24, 0.6, 3.64], [4.96, 1.9, 3.62], [2.73, 0.6, 3.63], [9.47, 1.9, 3.64], [10.62, 2.57, 5.9], [8.34, 3.86, 5.92], [6.11, 2.58, 5.9], [3.83, 3.86, 5.94], [12.88, 6.48, 5.9], [10.58, 7.77, 5.88], [8.35, 6.48, 5.88], [6.07, 7.78, 5.91], [2.75, 0.64, 8.14], [9.49, 1.92, 8.23], [7.25, 0.62, 8.1], [4.98, 1.91, 8.16], [4.96, 4.52, 8.25], [11.73, 5.81, 8.16], [9.51, 4.49, 8.2], [7.2, 5.82, 8.22], [8.38, 6.46, 10.46], [12.84, 6.47, 10.47], [10.61, 7.76, 10.17], [6.1, 2.6, 10.46], [3.6, 3.71, 10.51], [8.54, 3.7, 10.48], [6.06, 8.12, 10.53]], "top_of_the_easiest_route_A": [[6.08, 7.78, 22.3], [10.6, 7.78, 22.23], [3.84, 3.87, 22.32], [8.34, 3.87, 22.3], [10.6, 6.02, 18.74], [7.62, 0.83, 18.73], [9.1, 3.43, 18.81], [4.58, 6.04, 18.8], [1.58, 0.82, 18.81], [3.08, 3.43, 18.8], [7.6, 6.05, 18.8], [4.58, 0.82, 18.74], [6.09, 3.43, 18.8], [9.11, 5.2, 19.95], [10.59, 7.78, 19.71], [7.58, 2.53, 19.94], [12.1, 5.19, 19.9], [13.57, 7.78, 19.94], [10.6, 2.55, 20.03], [6.1, 5.18, 20.01], [7.62, 7.78, 19.95], [4.6, 2.54, 19.9], [3.79, 1.31, 22.15], [10.63, 2.57, 22.5], [8.43, 1.29, 22.16], [6.06, 2.59, 22.18], [6.07, 5.16, 22.48], [12.87, 6.44, 22.18], [10.64, 5.1, 22.15], [8.3, 6.46, 22.19], [6.11, 5.18, 1.37], [10.61, 5.18, 1.32], [3.85, 1.25, 1.32], [8.35, 1.24, 1.37], [7.24, 3.2, 3.6], [2.72, 3.2, 3.61], [9.48, 7.13, 3.59], [4.97, 7.13, 3.6], [8.38, 1.25, 5.84], [3.86, 1.25, 5.84], [10.64, 5.18, 5.81], [6.09, 5.15, 5.82], [4.94, 7.16, 8.12], [9.52, 7.19, 8.11], [2.81, 3.18, 8.12], [7.2, 3.1, 8.15], [6.28, 5.12, 10.44], [10.55, 5.13, 10.36], [3.87, 1.24, 10.39], [8.38, 1.29, 10.38], [4.6, 2.57, 12.73], [6.06, 5.18, 12.94], [7.57, 7.76, 12.72], [7.58, 2.59, 12.76], [9.05, 5.18, 12.71], [10.58, 7.77, 12.66], [10.61, 2.56, 12.62], [12.09, 5.13, 12.79], [13.64, 7.82, 12.81], [6.09, 1.69, 13.87], [7.59, 4.3, 13.94], [9.08, 6.91, 13.87], [9.1, 1.71, 13.9], [10.58, 4.29, 13.88], [12.1, 6.91, 13.88], [3.08, 1.69, 13.87], [4.57, 4.29, 13.94], [6.08, 6.93, 13.94], [4.6, 0.82, 15.04], [6.07, 3.41, 15.13], [7.6, 6.06, 15.13], [7.58, 0.81, 15.06], [9.1, 3.43, 15.09], [10.59, 6.06, 15.05], [1.58, 0.82, 15.1], [3.08, 3.42, 15.09], [4.55, 6.05, 15.14], [10.59, 7.78, 16.3], [7.61, 2.56, 16.34], [9.1, 5.16, 16.34], [13.62, 7.8, 16.34], [10.6, 2.56, 16.34], [12.1, 5.16, 16.34], [7.58, 7.8, 16.34], [4.57, 2.56, 16.34], [6.08, 5.17, 16.37], [9.07, 6.9, 17.54], [6.1, 1.7, 17.54], [7.59, 4.3, 17.63], [12.12, 6.91, 17.54], [9.1, 1.68, 17.59], [10.61, 4.3, 17.58], [6.08, 6.91, 17.63], [3.08, 1.69, 17.58], [4.59, 4.31, 17.62], [8.36, 6.48, 1.31], [6.09, 7.78, 1.35], [3.83, 6.48, 1.36], [10.6, 7.78, 1.3], [6.1, 2.56, 1.36], [3.82, 3.86, 1.42], [1.61, 2.57, 1.42], [8.36, 3.87, 1.35], [9.49, 4.52, 3.62], [7.23, 5.82, 3.64], [4.99, 4.52, 3.66], [11.73, 5.82, 3.63], [7.24, 0.6, 3.62], [4.97, 1.89, 3.61], [2.74, 0.59, 3.63], [9.49, 1.9, 3.65], [10.63, 2.6, 5.91], [8.36, 3.88, 5.98], [6.12, 2.56, 5.88], [3.86, 3.86, 5.89], [12.89, 6.47, 5.89], [10.6, 7.77, 5.86], [8.36, 6.45, 5.95], [6.11, 7.73, 5.92], [2.75, 0.52, 8.13], [9.48, 1.94, 8.06], [7.3, 0.56, 8.09], [4.96, 1.93, 8.13], [5.07, 4.57, 8.19], [11.68, 5.74, 8.08], [8.54, 5.05, 8.47], [8.4, 6.53, 10.46], [6.14, 7.85, 10.43], [10.59, 7.86, 10.17], [6.14, 2.54, 10.46], [3.74, 3.75, 10.5], [10.59, 2.57, 10.1], [8.45, 3.75, 10.55], [12.9, 6.44, 10.53]]}, "run_times": ["search for forms and paths on the learned potential PET-MAD, 2 runs (134 atoms): 37 to 1,336 s each on 16 vCPUs (AMD EPYC).", "force constants on the learned potential PET-MAD, from which DFT's optimiser starts, 12 runs (134 atoms): 35 to 359 s each on 8 vCPUs (AMD EPYC, Intel Xeon).", "r²SCAN relaxations of forms, paths and saddles in the DFT code, 17 runs (134 atoms): 16 to 210 s each on one H100.", "search for forms and paths on the learned potential PET-MAD, 19 runs (80 to 134 atoms): 2 to 328 s each on 8 vCPUs (AMD EPYC, Intel Xeon).", "r²SCAN single point, with a search for lower electronic states, in the DFT code, 13 runs (134 to 432 atoms): 36 to 69 s each on one H100.", "PBEsol stresses of the perfect crystal, for its lattice, in the DFT code (3 atoms): 20 s on 16 vCPUs (AMD EPYC).", "PBEsol single point, with a search for lower electronic states, in the DFT code, 6 runs (134 to 432 atoms): 19 to 35 s each on one H100.", "RPBE stresses of the perfect crystal, for its lattice, in the DFT code (3 atoms): 19 s on 16 vCPUs (AMD EPYC).", "RPBE single point, with a search for lower electronic states, in the DFT code, 6 runs (134 to 432 atoms): 22 to 35 s each on one H100.", "r²SCAN single point, with a search for lower electronic states, in the DFT code (135 atoms): 41 s on one H200.", "PBEsol single point, with a search for lower electronic states, in the DFT code (135 atoms): 19 s on one H200.", "RPBE single point, with a search for lower electronic states, in the DFT code (135 atoms): 23 s on one H200.", "r²SCAN relaxations of forms, paths and saddles in the DFT code, 4 runs (80 atoms): 133 to 619 s each on 8 vCPUs (AMD EPYC 9755).", "r²SCAN single point, with a search for lower electronic states, in the DFT code, 7 runs (80 to 81 atoms): 231 to 501 s each on 8 vCPUs (AMD EPYC, AMD EPYC 9755).", "PBEsol single point, with a search for lower electronic states, in the DFT code, 5 runs (80 to 81 atoms): 78 to 255 s each on 8 vCPUs (AMD EPYC, AMD EPYC 9755).", "RPBE single point, with a search for lower electronic states, in the DFT code, 5 runs (80 to 81 atoms): 99 to 223 s each on 8 vCPUs (AMD EPYC, AMD EPYC 9755).", "r²SCAN relaxation (80 atoms): 72 s on 8 vCPUs (AMD EPYC 9755).", "rev-vdW-DF2 stresses of the perfect crystal, for its lattice, in the DFT code (3 atoms): 36 s on 16 vCPUs (Intel Xeon).", "rev-vdW-DF2 single point, with a search for lower electronic states, in the DFT code, 2 runs (80 to 81 atoms): 112 to 163 s each on 8 vCPUs (AMD EPYC, AMD EPYC 9755).", "r²SCAN relaxation (431 atoms): 16 s on one H100.", "rev-vdW-DF2 single point, with a search for lower electronic states, in the DFT code, 2 runs (431 to 432 atoms): 21 to 34 s each on one H100."]}